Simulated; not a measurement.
{"formula": "Ni3InAs", "space_group": "Pmmn", "property": "electric field gradients and quadrupole couplings", "method": {"name": "r²SCAN", "program": "our DFT code", "known_error": "In our tests on 74 crystals, 83 quadrupole couplings of various elements lay typically 10% from the measured ones, and within 25% four times in five, though small ones can be far off."}, "notes": ["The gradients are for atoms at rest. Vzz is the tensor's principal value of largest size. A coupling is the size of eQVzz/h, for the isotope's tabulated quadrupole moment Q (Stone, IAEA, INDC(NDS)-0833, 2021). A site's number counts its element's sites in the structure's order.", "Spin–orbit coupling is left out, which can move the gradients at and beside In. In our tests it moved some heavy elements' by next to nothing, and Bi's in Bi₂Se₃ by over half."], "caution": "Some of these results are doubtful; see the notes after them.", "values": {"sites": {"Ni1": {"Vzz_1e21_V_per_m2": -1.13, "asymmetry": 0.33, "isotope": "61Ni", "quadrupole_coupling_size_MHz": 4.44, "highest_NQR_line_MHz": 2.26}, "Ni2": {"Vzz_1e21_V_per_m2": -2.07, "asymmetry": 0.4, "isotope": "61Ni", "quadrupole_coupling_size_MHz": 8.1, "highest_NQR_line_MHz": 4.15}, "In": {"Vzz_1e21_V_per_m2": -13.3, "asymmetry": 0.47, "isotope": "115In", "quadrupole_coupling_size_MHz": 247, "highest_NQR_line_MHz": 40.5}, "As": {"Vzz_1e21_V_per_m2": -9.16, "asymmetry": 0.6, "Vzz_axis": "along a", "isotope": "75As", "quadrupole_coupling_size_MHz": 68.9, "highest_NQR_line_MHz": 36.5}}}, "structure": {"origin_choice": 2, "cell": {"a": 3.765, "b": 5.019, "c": 7.248}, "sites": [["Ni", "2a", 0.25, 0.25, 0.0771], ["Ni", "4e", 0.25, 0.5003, 0.765], ["In", "2a", 0.25, 0.25, 0.4441], ["As", "2b", 0.25, 0.75, 0.122]], "relaxed_in": "r²SCAN", "starting_structure": "a calculated one from the Open Quantum Materials Database"}, "ground_state": {"method": "r²SCAN", "program": "our DFT code", "energy_above_hull_meV_per_atom": 25, "magnetic_order": "none"}, "notes_on_the_results": {"notes": ["By Löwdin's projections, As's p orbital along the axis of Vzz holds 1.32 electrons, and the two across it 1.23 each on average. These counts move charge from anions to cations, so they compare only between sites with like neighbours, and to about 0.03 electron. In our tests an imbalance of under 0.2 electron followed the gradient poorly.", "The gradient at Ni1 and Ni2 is less sure than the known error says. In our repeats of gradients over 0.3 × 10²¹ V/m² that passed our other checks, our DFT code's and VASP's sizes differed by over a quarter at 17 of 48 sites of Ni and 12 of 44 of Ir, against 4% of all others.", "At Ni1, Ni2 and In, a coarser mesh of k-points may change the gradient by up to a quarter, or by 0.04 × 10²¹ V/m² where it is small.", "The remaining notes are on the crystal's structure and ground state.", "Another structure of this formula, one from OQMD in space group P2_1/m, lies 7 meV per atom below the crystal."]}, "run_times": {"this_property": ["Our DFT code, r²SCAN single point with electric field gradients, 2 runs (10 atoms): 16 s (1,296 k-points) and 42 s (2,816 k-points) on 16 vCPUs.", "Our DFT code, r²SCAN single point (10 atoms, 630 k-points): 61 s on 4 vCPUs (Intel Xeon).", "Together these used 20 vCPU-minutes."]}}